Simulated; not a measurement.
{"formula": "NaBaAsO4", "space_group": "P3m1", "property": "spin–orbit splittings at the band edges", "method": {"name": "r²SCAN with spin–orbit coupling", "program": "dft", "known_error": "In our tests on 11 semiconductors with no atom heavier than tellurium, r²SCAN's split-off energies were typically 5% under the measured ones (in Carrier and Wei, arXiv:cond-mat/0403409), while its gaps are usually too narrow, and its spin splittings have had only one test against measurement (Sakano et al., arXiv:1205.3005)."}, "notes": ["The bands, and so the gap, were made self-consistent with spin–orbit coupling, with no atom moved.", "The remaining notes are on the crystal's structure and ground state.", "The gap in r²SCAN is typically 20 to 30% too narrow, by our tests."], "values": {"r²SCAN_gap_without_the_coupling_eV": 4.52, "r²SCAN_gap_with_the_coupling_eV": 4.52, "valence_top_at": "Γ", "conduction_bottom_at": "Γ", "valence_spin_splitting_meV": 0, "valence_spin_splitting_coefficient_α_eV_Å": "under 0.05", "conduction_spin_splitting_meV": 0, "conduction_spin_splitting_coefficient_α_eV_Å": "under 0.05"}, "structure": {"cell": {"a": 5.759, "c": 7.418}, "sites": [["Na", "1a", 0, 0, 0], ["Na", "1b", "1/3", "2/3", 0.1805], ["Ba", "1a", 0, 0, 0.4844], ["Ba", "1c", "2/3", "1/3", 0.851], ["As", "1b", "1/3", "2/3", 0.704], ["As", "1c", "2/3", "1/3", 0.2831], ["O", "1b", "1/3", "2/3", 0.4786], ["O", "1c", "2/3", "1/3", 0.5095], ["O", "3d", 0.1749, 0.8251, 0.788], ["O", "3d", 0.8235, 0.1765, 0.1962]], "relaxed_in": "r²SCAN", "starting_structure": "a calculated one, made by putting other elements into a structure from the Materials Project or the Crystallography Open Database and relaxing it with the learned potential PET-OMat"}, "ground_state": {"method": "r²SCAN", "program": "dft", "energy_above_hull_meV_per_atom": 17, "magnetic_order": "none"}, "notes_on_the_results": {"notes": ["Without the coupling, neither edge is a threefold level that lies clear of the other bands, so no split-off energy is given.", "Spins at the valence edge: the band's two branches lie within 1 meV of each other. Near Γ they have no splitting that is linear in k, or one with a coefficient under 0.05 eV Å.", "Spins at the conduction edge: the band's two branches lie within 1 meV of each other. Near Γ they have no splitting that is linear in k, or one with a coefficient under 0.05 eV Å."]}, "run_times": {"this_property": ["r²SCAN+SOC single point with band energies (14 atoms, 48 k-points, with a search for the band edges over many further k-points): 24 s on 16 vCPUs (Intel Xeon)."]}}